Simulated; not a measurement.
{"formula": "Ge2O3F2", "space_group": "P-1", "property": "lattice thermal conductivity", "of": {"temperature_K": 600}, "method": {"name": "the phonons' Boltzmann equation with three-phonon, four-phonon and isotope scattering, and wave-like tunnelling between branches, on forces from r²SCAN", "program": "The DFT code, phono3py 4.13 and FourPhonon 1.3, with our own scripts for the force constants", "known_error": "In our test of r²SCAN near 300 K on 44 crystals that are bonded in three dimensions, it lay typically 13% above single crystals' measured values and 50% above polycrystals', and one in ten was off by a factor of 2."}, "notes": ["The crystal is taken as perfectly ordered, and any mixing of its elements on one kind of site, as in a solid solution, would usually lower the conductivity, and greatly if their masses differ widely.", "The conductivity is a mean over directions, for the perfect lattice as it is at 0 K, whether or not that survives to this temperature.", "The force constants were fitted to the forces in 142 randomly displaced supercells, with Born charges found by perturbation theory with r²SCAN.", "The strongest bonds set the cubic forces' share, which says little of a loosely held atom.", "The carriers' medians are weighted by the heat that each mode carries, and that of the free path needn't be the product of the other two. These medians follow whichever modes still carry the heat, so more scattering can raise them.", "Branches are counted from the lowest at each wavevector.", "The phonons' mesh has 567 wavevectors, and a listed mode's share of the heat is that of all its equivalent wavevectors together. The modes nearest Γ also stand for the longer waves that the mesh misses, so their shares, and those of the lowest frequencies, depend on the mesh.", "Tunnelling between branches is in the conductivity, and is left out of the shares of the heat and of the medians.", "An element's sites are numbered in the order in which the structure lists them.", "Wavevectors q are in the reciprocal axes of the conventional cell.", "The remaining notes are on the crystal's structure and ground state.", "The gap in r²SCAN is typically 20 to 30% too narrow, by our tests."], "structure": {"cell": {"a": 4.57, "b": 5.103, "c": 6.405, "alpha": 101.47, "beta": 109.45, "gamma": 93.33}, "sites": [["Ge", "2i", 0.088, 0.2324, 0.19], ["Ge", "2i", 0.4093, 0.2987, 0.7919], ["O", "2i", 0.1234, 0.1164, 0.8959], ["O", "2i", 0.2873, 0.6262, 0.9039], ["O", "2i", 0.3206, 0.5421, 0.303], ["F", "2i", 0.0981, 0.2371, 0.4977], ["F", "2i", 0.4757, 0.0324, 0.294]], "relaxed_in": "r²SCAN", "starting_structure": "a calculated one from the Open Quantum Materials Database"}, "values": {"conductivity_W_per_m_K": 4.3, "conductivity_by_axis_W_per_m_K": {"a": 4.0, "b": 4.7, "c": 4.1}, "principal_conductivities_W_per_m_K": [3.4, 3.9, 5.5], "isotopically_pure_conductivity_W_per_m_K": 4.3, "conductivity_in_100_nm_grains_W_per_m_K": 3.6, "conductivity_by_axis_within_one_100_nm_grain_W_per_m_K": {"a": 3.5, "b": 4.0, "c": 3.5}, "frequency_below_which_heat_is_carried_in_100_nm_grains_cm-1": {"50%": 105, "90%": 314}, "percent_of_heat_by_the_lowest_three_branches_in_100_nm_grains": 71, "lattice_thermal_diffusivity_mm2_per_s": 1.1, "isochoric_heat_capacity_MJ_per_m3_K": 3.86, "heat_carriers": {"median_free_path_nm": 12, "median_speed_km_per_s": 3.7, "median_lifetime_ps": 2.9, "percent_of_heat_capacity_that_carries_half_the_heat": 0.82}, "frequency_below_which_heat_is_carried_cm-1": {"50%": 93, "90%": 281}, "percent_of_heat_by_frequency_cm-1": {"0 to 50": 16, "50 to 100": 39, "100 to 150": 21, "150 to 200": 7, "200 to 250": 5, "250 to 300": 4, "300 to 350": 2, "350 to 400": 1, "400 to 450": 1, "450 to 500": 1, "over 500": 4}, "percent_of_heat_by_branch": {"1": 24, "2": 29, "3": 24, "4": 2, "5": 2, "6": 2, "7 to 42": 18}, "modes_that_carry_the_most_heat": [{"branch": 3, "at": "q = (0, 1/9, 0)", "equivalent_wavevectors": 2, "frequency_cm-1": 55, "speed_km_per_s": 7.5, "lifetime_ps": 14, "percent_of_heat": 4.0}, {"branch": 2, "at": "q = (0, 0, 1/7)", "equivalent_wavevectors": 2, "frequency_cm-1": 30, "speed_km_per_s": 3.7, "lifetime_ps": 29, "percent_of_heat": 2.1}, {"branch": 1, "at": "q = (0, 0, 1/7)", "equivalent_wavevectors": 2, "frequency_cm-1": 26, "speed_km_per_s": 3.5, "lifetime_ps": 29, "percent_of_heat": 1.8}, {"branch": 3, "at": "q = (0, 0, 1/7)", "equivalent_wavevectors": 2, "frequency_cm-1": 58, "speed_km_per_s": 7.0, "lifetime_ps": 6.7, "percent_of_heat": 1.7}, {"branch": 3, "at": "q = (1/9, 0, 0)", "equivalent_wavevectors": 2, "frequency_cm-1": 57, "speed_km_per_s": 7.0, "lifetime_ps": 5.8, "percent_of_heat": 1.7}, {"branch": 1, "at": "q = (1/9, −1/9, 0)", "equivalent_wavevectors": 2, "frequency_cm-1": 38, "speed_km_per_s": 3.6, "lifetime_ps": 25, "percent_of_heat": 1.6}, {"branch": 3, "at": "q = (0, 1/9, −1/7)", "equivalent_wavevectors": 2, "frequency_cm-1": 66, "speed_km_per_s": 7.0, "lifetime_ps": 5.5, "percent_of_heat": 1.4}, {"branch": 3, "at": "q = (1/9, 0, −1/7)", "equivalent_wavevectors": 2, "frequency_cm-1": 61, "speed_km_per_s": 6.7, "lifetime_ps": 5.2, "percent_of_heat": 1.4}], "heat_capacity_weighted_anharmonic_linewidth_percent_of_frequency": 3.7, "cubic_forces_at_classical_thermal_displacements_percent_of_harmonic": 17, "four_phonon_percent_of_heat_carrying_phonons_scattering": 13, "tunnelling_percent_of_conductivity": 17}, "ground_state": {"method": "r²SCAN", "program": "dft", "energy_above_hull_meV_per_atom": 89, "magnetic_order": "none"}, "notes_on_the_results": {"notes": ["The direction of the lowest principal value lies 34° from a.", "The conductivity would be 13% higher without four-phonon scattering, and unchanged in the relaxation-time approximation.", "Our own correction for the longest sound waves, which phono3py's mesh samples poorly, gives 11% of the conductivity.", "The grains' walls are taken to scatter every phonon. The conductivity in grains includes 0.71 W/(m K) of tunnelling, which was calculated again with the walls' scattering added to the modes' widths. The values by axis within one grain include tunnelling.", "Tunnelling isn't calculated again for the mean values without four-phonon scattering and with one isotope of each element, but is held at 0.71 W/(m K).", "By the fitted force constants, the lowest optical mode at Γ is 154 cm⁻¹, with 87% of its kinetic energy on Ge (47% on Ge1 and 40% on Ge2); and the lowest mode of the waves that double the cell, at q = (0, 0, 1/2), is 71 cm⁻¹, with 74% of its kinetic energy on Ge (40% on Ge1 and 34% on Ge2) and 21% on O. A mode can be low because its atoms are heavy, so these shares needn't show which atom is held most loosely.", "A separate calculation of its harmonic spectrum, by frozen waves, found no imaginary mode at its own wavevectors."]}, "run_times": {"this_property": ["Drawing of randomly displaced supercells: 3 s on 4 vCPUs (AMD EPYC).", "r²SCAN single point, 54 runs: from 5 s to 18 s (both of those: 70 atoms, 2×2×2 k-mesh) on 16 vCPUs, summing to 7.9 min.", "r²SCAN single point, 92 runs: from 8 s (42 atoms, 6 k-points) to 20 s (56 atoms, 2×2×2 k-mesh) on 4 vCPUs (AMD EPYC), summing to 22 min.", "r²SCAN DFPT permittivity and Born charges with their ground state (14 atoms, 120 k-points, further k-points of its own for the field's response): 53 s on 16 vCPUs (Intel Xeon).", "phono3py and FourPhonon, phonon Boltzmann transport with three-phonon scattering and randomly sampled four-phonon processes, after a fit of force constants to given forces (14 atoms, 567 three-phonon q-points): 14 min on 16 vCPUs (AMD EPYC).", "Together these used 7.6 vCPU-hours."]}}